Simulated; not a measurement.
{"formula": "Nb4CuSi", "space_group": "P4/mcc", "property": "dilute substitutional solute", "of": {"solute": "Mg"}, "method": {"name": "r²SCAN supercell, relaxed in a fixed cell and corrected for its strain", "program": "dft", "known_error": "In pure non-magnetic metals, plain r²SCAN missed 22 measured heats of solution by 0.13 eV on average and up to 0.5, 32 changes of volume by 0.6 Å³ and up to 3.8, with transition metals' the worst, and 18 bindings with a vacancy by 0.07 eV and up to 0.2, and all three heats at saturation were 0.3 to 0.7 eV too high; no compound was checked."}, "notes": ["One atom of Mg took the place of one of Nb or Cu or Si in a supercell of 48 atoms that repeats every 10.1 Å, and the atoms were relaxed in the fixed cell. Each of three unlike sites was calculated."], "structure": {"cell": {"a": 6.21, "c": 5.029}, "sites": [["Nb", "8m", 0.1591, 0.3417, 0], ["Cu", "2a", 0, 0, 0.25], ["Si", "2c", 0.5, 0.5, 0.25]], "relaxed_in": "r²SCAN", "starting_structure": "a calculated one from the Materials Project"}, "values": {"replaces": "Nb", "heat_of_solution_from_its_element_eV": 0.98, "chemical_potential_of_the_replaced_atom_for_that_heat_from_its_element_eV": 0.0, "heat_of_solution_at_saturation_eV": 1.3, "change_of_volume_Å3_per_solute_atom": 1.2}, "ground_state": {"method": "r²SCAN", "program": "dft", "energy_above_hull_meV_per_atom": 52, "magnetic_order": "none"}, "notes_on_the_results": {"notes": ["Its heat of solution on Nb is 0.98 eV, counted from hcp Mg (space group P6_3/mmc). By these energies the host lies above a mixture of other phases, and so can't grow in equilibrium. The conditions that those would set stand in for its growth, with a chemical potential, counted from the element at 0 K, of 0.00 eV for Nb. The heat would be 1.44 eV on Cu and 1.90 eV on Si. At saturation the heat on Nb is 1.30 eV, with chemical potentials, counted from the elements at 0 K, of −0.32 eV for Mg and 0.00 eV for Nb, in equilibrium with solid NbCu₂ (structure by analogy) and solid MgCu₂ from the Materials Project. That heat depends on how stable solid NbCu₂ really is, for which only a predicted structure was used. The higher the heat at saturation, the less dissolves. The host lies 52 meV per atom above its competing phases of other formulas, and is taken as level with them for the chemical potentials, which is a convention: setting them by the host and some of those phases could move a heat by many times that much.", "With the Mg on Nb, relaxing moves the nearest atoms: 2 Si by 0.02 Å outwards; 2 Cu by 0.01 Å inwards; 3 Nb by 0.05 Å outwards. The Mg ends 0.07 Å off the site, and as nearest neighbours has 2 Cu at 2.59 Å, 2 Si at 2.72 Å and 3 Nb at 2.86 to 3.03 Å. By the cell's stress and the host's bulk modulus, each atom of Mg would swell the crystal by 1.2 Å³, or 8% of a mean atom's volume. This state has no moments, and no run started with one on the solute.", "On Cu the Mg would change the volume by +6.8 Å³, and has 2 Cu at 2.52 Å and 8 Nb at 2.75 Å. On Si it would change the volume by +6.1 Å³, and has 2 Si at 2.51 Å and 8 Nb at 2.73 Å.", "No site between the atoms was calculated. Each cell was relaxed again after the Mg had been pushed 0.3 Å off its place, so that no symmetry could hold it. That gained no more than 0.02 eV. A lower form may still have been missed. Zero-point motion and the entropy of vibrations are left out."]}, "run_times": {"this_property": ["Choice of a supercell: 2 s on 16 vCPUs (AMD EPYC).", "r²SCAN single point, 3 runs (12 atoms, 768 k-points): 13 to 15 s each on 4 vCPUs (AMD EPYC), summing to 41 s.", "r²SCAN single point, 6 runs (48 atoms): from 46 s (3×3×3 k-mesh, spin-polarised) to 2.2 min (192 k-points) on 16 vCPUs, summing to 7.9 min.", "r²SCAN relaxation in a fixed cell, 9 runs (48 atoms, 3×3×3 k-mesh): from 23 s (4 steps) to 52 s (6 steps) on 16 vCPUs, summing to 5.3 min.", "Together these used 3.6 vCPU-hours.", "Its runs, timed or not, include those on the perfect crystal, but not any shared ones behind its elements' energies and its competing phases."]}}